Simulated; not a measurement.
{"formula": "GaAlN2", "space_group": "P3m1", "property": "point defect", "of": {"defect": "Si on Al's site"}, "method": {"name": "HSE06 supercell at one k-point, with the atoms held where r²SCAN left them after a search in PBEsol, and corrected for its size", "program": "VASP 6.6.1, with our DFT code for the band gap and the permittivities, and pydefect 0.10.1 for the correction", "known_error": "Twenty donors' levels were 0.13 eV from measured ones on average, but the eight deeper than 0.1 eV were 0.3 off and the worst 1.2."}, "notes": ["Charges from +1 to −1 were calculated, in a supercell of 64 atoms whose images lie 9.8 Å apart. There, at one mean-value k-point, away from Γ, VASP relaxed ten defect structures with PBEsol, and then, with r²SCAN, the best at each charge that the defect held. A relaxation stops, often at its first step in the second functional, once it is predicted to gain under 4 meV more in the first or 8 meV in the second, and that gain is counted. One that runs out of steps may have up to 50 meV left. The size correction (after Kumagai and Oba) uses a static permittivity of 8.6 to 9.7 by axis.", "Only the nearest neighbours are listed, so longer bonds may be left out.", "The remaining notes are on the crystal's structure and ground state.", "The gap in r²SCAN is typically 20 to 30% too narrow, by our tests."], "caution": "Some of these results are doubtful; see the notes after them.", "values": {"host_band_gap_eV": 4.21, "stable_charges": [1, 0], "transition_levels": [{"charges": "+1/0", "above_valence_band_eV": 4.17, "below_conduction_band_eV": 0.04, "kind": "shallow donor"}]}, "structure": {"cell": {"a": 3.143, "c": 5.093}, "sites": [["Ga", "1a", 0, 0, 0], ["Al", "1b", "1/3", "2/3", 0.498], ["N", "1a", 0, 0, 0.3851], ["N", "1b", "1/3", "2/3", 0.8698]], "relaxed_in": "r²SCAN", "starting_structure": "a calculated one from the Materials Project"}, "ground_state": {"method": "r²SCAN", "program": "our DFT code", "energy_above_hull_meV_per_atom": 8, "magnetic_order": "none"}, "notes_on_the_results": {"notes": ["VASP then ran HSE06 on two of the defect's structures and on the perfect cell, with the atoms held. Those are the states that were stable in r²SCAN or might become so, and the hybrid hasn't tested any other charge. The valence-band top is the perfect cell's highest level, moved by r²SCAN's step from its k-point to the true top, and the gap of 4.2 eV is HSE06's by our DFT code.", "As the Fermi level rises through the gap, the defect's charge goes from +1 to 0. (+1/0) is shallow: no deeper state of its electron was found, and a hydrogen-like model with a calculated band mass of 0.25 free-electron masses binds it by roughly 0.043 eV. No negative state was found to be stable in the gap.", "Counting from the valence-band top, the study from r²SCAN's energies, in the same gap, has (+1/0) shallow, about 0.043 eV from the conduction-band bottom by a hydrogen-like model.", "At a charge of +1, it has 4 N at 1.79 Å, where Al had 4 N at 1.90 Å.", "In HSE06 some of the charge is in a band at a charge of 0, so that state is left out.", "These further numbers aren't settled. A state at a charge of 0 isn't counted, since some of the charge is in a band. If it is counted, then by HSE06's own states, at +1 and 0, (+1/0) lies 0.53 eV inside the conduction band. The energy of so spread an electron depends on the cell. At its one k-point, the perfect crystal's lowest empty level lies 1.00 eV above the conduction-band bottom, and the electron gains up to 0.19 eV by exchange with itself.", "A shallow level's depth isn't the hybrid's own, since the model takes its mass and permittivity from the study in r²SCAN. HSE06 often makes so wide a gap too narrow, by a few tenths of an eV or, in the widest, by over 2 eV, so levels may lie further from one edge or both than is given, and one just inside the true gap may be missed."]}, "run_times": {"this_property": ["Our DFT code, r²SCAN single point (4 atoms, 243 k-points): 3 s on 4 vCPUs (AMD EPYC 9R45).", "Our DFT code, HSE06 single point (4 atoms, 144 k-points): 5 s on 16 vCPUs (AMD EPYC).", "Our DFT code, r²SCAN single point with band energies (4 atoms, 450 k-points, bands at 4 k-points): 4 s on 4 vCPUs (AMD EPYC).", "Our DFT code, r²SCAN DFPT Γ-point phonons, permittivity and Born charges with their ground state (4 atoms, 243 k-points, further k-points of its own for the field's response): 25 s on 4 vCPUs (Intel Xeon Platinum 8259CL).", "pydefect, finite-size charge corrections, 13 runs: 2 to 3 s each on 4 vCPUs, summing to 28 s.", "Its runs, timed or not, include those on the perfect crystal, and the semilocal search for the defect's structures."]}}